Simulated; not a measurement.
{"formula": "FeBr2", "space_group": "C2/m", "property": "phonon spectrum", "method": {"name": "harmonic phonons by finite displacements in r²SCAN+U+rVV10", "program": "Our DFT code for the forces and phonopy 4.13 for the interpolation, with our own scripts for the force constants and sums", "known_error": "In our tests of r²SCAN, 11 of 136 crystals with a measured structure had an imaginary mode, and in 7 crystals whose lowest mode was at 20i to 73i cm⁻¹, VASP's lay within 9 cm⁻¹ of it."}, "notes": ["The force constants are from frozen waves at 6 distinct wavevectors, on a superlattice that is at least 7 Å across.", "The LO–TO splitting is from Born charges and ε∞ found by perturbation theory in our DFT code with PBEsol+U, on the crystal as relaxed in PBEsol+U, with a U of 3.5 eV on Fe, so the longitudinal modes and the highest frequency are less sure than the rest.", "The optical frequencies at Γ are without the shift of the longitudinal modes.", "The zone's boundary is listed only where a wave doubles the cell.", "The dispersion's lines are in the reciprocal axes of the conventional cell, and run from Γ up to the wave that doubles the primitive cell. A point with * is interpolated, which is least sure for the lowest branches, and can make a real mode imaginary. At ζ = 0 the longitudinal modes have their shift for that direction. On a superlattice under 10 Å across, a low mode with * can be off by half or more, as one was in our test of HfVGe.", "A negative frequency is an imaginary one.", "Wavevectors q are in the reciprocal axes of the conventional cell.", "The remaining notes are on the crystal's structure and ground state.", "In our tests on five chlorides and bromides, the gap in r²SCAN with a U was up to 1.5 eV too narrow.", "r²SCAN+U+rVV10 can choose the wrong magnetic order, or give one to a crystal that really has none.", "With a U, an order of the d orbitals can distort a crystal far more than it really does."], "caution": "Some of these results are doubtful; see the notes after them.", "structure": {"cell": {"a": 6.598, "b": 3.729, "c": 6.219, "beta": 90.11}, "sites": [["Fe", "2a", 0, 0, 0], ["Br", "4i", 0.3339, 0, 0.7597]], "relaxed_in": "r²SCAN+U+rVV10 (U = 2.5 eV on Fe)", "starting_structure": "a measured one from the Crystallography Open Database"}, "values": {"has_imaginary_modes": true, "most_imaginary_frequency_cm-1": -148, "most_imaginary_at": "q = (1, 0, 0)", "highest_frequency_cm-1": 239, "optical_frequencies_at_gamma_cm-1": [64, 98, 154, 155, 159, 220], "highest_longitudinal_frequency_at_gamma_cm-1": 237, "frequencies_at_zone_boundary_cm-1": {"q = (1, 0, 0)": [-148, 77, 84, 114, 118, 154, 156, 163, 223], "q = (1, 0, 1/2)": [-137, 71, 82, 112, 118, 153, 159, 165, 219], "q = (0, 0, 1/2)": [20, 21, 43, 53, 93, 152, 155, 157, 239], "q = (1/2, 1/2, 1/2)": [77, 80, 93, 115, 119, 159, 159, 172, 218], "q = (1/2, 1/2, 0)": [82, 82, 86, 115, 118, 157, 160, 171, 220]}, "dispersion_cm-1": {"(ζ, 0, 0)": {"ζ = 0": [0, 0, 0, 64, 98, 153, 159, 204, 226], "ζ = 1/4*": [-70, 12, 47, 77, 107, 154, 156, 200, 225], "ζ = 1/2*": [-113, 36, 83, 85, 124, 152, 155, 184, 224], "ζ = 3/4*": [-139, 62, 84, 106, 128, 153, 155, 167, 224], "ζ = 1": [-148, 77, 84, 114, 118, 154, 156, 163, 223]}, "(0, ζ, 0)": {"ζ = 0": [0, 0, 0, 64, 98, 155, 159, 216, 220], "ζ = 1/4*": [33, 48, 81, 103, 117, 152, 160, 196, 219], "ζ = 1/2*": [60, 101, 104, 111, 117, 152, 166, 174, 212], "ζ = 3/4*": [-83, 90, 100, 109, 119, 145, 158, 184, 200], "ζ = 1": [-148, 77, 84, 114, 118, 154, 156, 163, 223]}, "(0, 0, ζ)": {"ζ = 0": [0, 0, 0, 64, 98, 153, 155, 159, 234], "ζ = 1/8*": [7, 8, 16, 63, 97, 154, 156, 158, 235], "ζ = 1/4*": [13, 15, 30, 59, 96, 154, 155, 156, 236], "ζ = 3/8*": [18, 19, 39, 55, 94, 153, 155, 157, 238], "ζ = 1/2": [20, 21, 43, 53, 93, 152, 155, 157, 239]}}, "density_of_states": {"bin_width_cm-1": 20, "percent_of_modes": [1, 3, 5, 8, 13, 15, 5, 17, 11, 5, 9, 2], "percent_imaginary": 5.6}, "mean_frequency_cm-1": null, "zero_point_energy_meV_per_atom": null, "vibrational_entropy_J_per_K_mol_atoms": null, "isochoric_heat_capacity_J_per_K_mol_atoms": null}, "measured": ["The measured heat capacity is 26.58 J/(K·mol of atoms), at 298 K, by low-temperature calorimetry (quoted by Parker and Khodakovskii, Journal of Physical and Chemical Reference Data, 1995).", "The measured standard entropy is 46.89 J/(K·mol of atoms), at 298 K, by low-temperature calorimetry (quoted by Parker and Khodakovskii, Journal of Physical and Chemical Reference Data, 1995).", "A measured heat capacity is at constant pressure, and so tends to lie above one at constant volume. It also includes any share of the spins and of the conduction electrons.", "A measured entropy includes any share of the spins and of the conduction electrons, and what expansion adds, which a value at a fixed volume leaves out."], "ground_state": {"method": "r²SCAN+U+rVV10", "program": "our DFT code", "energy_above_hull_meV_per_atom": 0, "magnetic_order": "antiferromagnetic"}, "notes_on_the_results": {"notes": ["There are imaginary modes at 2 of the 6 wavevectors that were calculated. The lowest calculated mode is 148i cm⁻¹ at the zone-boundary point q = (1, 0, 0). It has 100% of its kinetic energy on Br, and moves the atoms mostly along b. Br moves furthest. So the crystal would distort at 0 K, unless zero-point motion prevents it. Heat can make such a structure stable, which harmonic phonons can't show.", "The sums over the modes don't count as values, since they need every mode to be real. With every imaginary mode, which is 5.6% of all, taken as a real one of the same size, the sums over the zone give a mean frequency of 127 cm⁻¹, a zero-point energy of 23.7 meV per atom, and at 298 K an entropy of 40.3 and a heat capacity of 24.1 J/(K·mol of atoms).", "In a magnet with a gap, an imaginary mode of over half the spectrum's highest frequency may mean that the electrons' calculated state is itself unstable, or nearly so, to another order of charges or orbitals. Its size may then be far off, and it needn't show that the real crystal distorts.", "The forces are those of its calculated antiferromagnetic order at 0 K.", "Its d or f orbitals are ordered, and how its modes split depends on which of their states the search found.", "The remaining notes are on the crystal's structure and ground state.", "The crystal's relaxation began in space group P-3m1 with 3 atoms in the primitive cell, and didn't keep that symmetry."]}, "run_times": {"this_property": ["Our DFT code, r²SCAN+U+rVV10 single point (6 atoms, 120 k-points, spin-polarised): 17 s on 4 vCPUs (AMD EPYC).", "Our DFT code, r²SCAN+U+rVV10 single point, 34 runs (spin-polarised): from 14 s (6 atoms, 120 k-points) to 39 s (12 atoms, 60 k-points) on 16 vCPUs (AMD EPYC), summing to 15 min.", "Our DFT code, PBEsol+U single point, 4 runs (6 atoms, spin-polarised): from 6 s (30 k-points, light settings) to 8 s (60 k-points) on 4 vCPUs (AMD EPYC), summing to 28 s.", "Our DFT code, PBEsol+U search for the lowest filling of the orbitals, 2 runs (6 atoms, 16 k-points, spin-polarised, light settings): 4 to 12 s each on 4 vCPUs (AMD EPYC).", "Our DFT code, PBEsol+U relaxation (6 atoms, 60 k-points, spin-polarised, 9 steps): 21 s on 4 vCPUs (AMD EPYC).", "Our DFT code, PBEsol+U relaxation (6 atoms, 240 k-points, spin-polarised, 2 steps): 9 s on 16 vCPUs (AMD EPYC).", "Our DFT code, PBEsol+U single point with band energies (6 atoms, 240 k-points, bands at 136 k-points, spin-polarised): 12 s on 16 vCPUs (AMD EPYC).", "Our DFT code, PBEsol+U single point with band energies (6 atoms, 240 k-points, bands at 33 k-points, spin-polarised): 16 s on 4 vCPUs (AMD EPYC).", "Our DFT code, PBEsol+U DFPT permittivity and Born charges with their ground state (6 atoms, 98 k-points, 128-point k-mesh for the field's response in a reduced basis, 576-point k-mesh for the sum of the electric susceptibility, spin-polarised): 1.9 min on 16 vCPUs (AMD EPYC).", "phonopy, phonon spectrum and thermal properties from given force constants (3 atoms): 1 s on 4 vCPUs (AMD EPYC).", "phonopy, phonon density of states from given force constants (3 atoms): 2 s on 4 vCPUs (AMD EPYC).", "phonopy, phonon dispersion from given force constants (3 atoms): 2 s on 4 vCPUs (AMD EPYC).", "Together these used 4.6 vCPU-hours."]}}